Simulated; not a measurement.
{"formula": "BaAl4As2O12", "space_group": "I4/m", "property": "electric field gradients and quadrupole couplings", "method": {"name": "r²SCAN", "program": "dft", "known_error": "In our tests on 74 crystals, 83 quadrupole couplings of various elements lay typically 10% from the measured ones, and within 25% four times in five, though small ones can be far off."}, "notes": ["The gradients are for atoms at rest. Vzz is the tensor's principal value of largest size. A coupling is the size of eQVzz/h, for the isotope's tabulated quadrupole moment Q (Stone, IAEA, INDC(NDS)-0833, 2021). A site's number counts its element's sites in the structure's order.", "The remaining notes are on the crystal's structure and ground state.", "The gap in r²SCAN is typically 20 to 30% too narrow, by our tests."], "caution": "Some of these results are doubtful; see the notes after them.", "structure": {"cell": {"a": 9.646, "c": 8.463}, "sites": [["Ba", "4e", 0, 0, 0.2157], ["Al", "16i", 0.1499, 0.337, 0.1653], ["As", "8h", 0.1672, 0.6505, 0], ["O", "8h", 0.1565, 0.1989, 0], ["O", "8h", 0.1613, 0.4641, 0], ["O", "16i", 0.0429, 0.6681, 0.1625], ["O", "16i", 0.153, 0.2049, 0.3387]], "relaxed_in": "r²SCAN", "starting_structure": "a guess, made by putting other elements into another crystal's structure, and relaxing or resizing it with learned potentials"}, "values": {"sites": {"Ba": {"Vzz_1e21_V_per_m2": 16.1, "asymmetry": 0.0, "isotope": "137Ba", "quadrupole_coupling_size_MHz": 91.9, "highest_NQR_line_MHz": 45.9}, "Al": {"Vzz_1e21_V_per_m2": 0.53, "asymmetry": 0.9, "isotope": "27Al", "quadrupole_coupling_size_MHz": 1.9, "highest_NQR_line_MHz": 0.51}, "As": {"Vzz_1e21_V_per_m2": 1.07, "asymmetry": 0.78, "Vzz_axis": "at right angles to c", "isotope": "75As", "quadrupole_coupling_size_MHz": 8.06, "highest_NQR_line_MHz": 4.42}, "O1": {"Vzz_1e21_V_per_m2": 7.23, "asymmetry": 0.09, "isotope": "17O", "quadrupole_coupling_size_MHz": 4.48, "highest_NQR_line_MHz": 1.34}, "O2": {"Vzz_1e21_V_per_m2": 11.6, "asymmetry": 0.72, "isotope": "17O", "quadrupole_coupling_size_MHz": 7.18, "highest_NQR_line_MHz": 1.99}, "O3": {"Vzz_1e21_V_per_m2": 10.3, "asymmetry": 0.72, "isotope": "17O", "quadrupole_coupling_size_MHz": 6.41, "highest_NQR_line_MHz": 1.78}, "O4": {"Vzz_1e21_V_per_m2": 8.92, "asymmetry": 0.34, "isotope": "17O", "quadrupole_coupling_size_MHz": 5.52, "highest_NQR_line_MHz": 1.62}}}, "ground_state": {"method": "r²SCAN", "program": "dft", "energy_above_hull_meV_per_atom": 0, "magnetic_order": "none"}, "notes_on_the_results": {"notes": ["By Löwdin's projections, As's p orbital along the axis of Vzz holds 0.66 electrons, and the two across it 0.66 each on average. These counts move charge from anions to cations, so they compare only between sites with like neighbours, and to about 0.03 electron. In our tests an imbalance of under 0.2 electron followed the gradient poorly.", "Where the asymmetry is near 1, Vzz's sign and axis say little."]}, "run_times": {"this_property": ["r²SCAN single point with electric field gradients (38 atoms, 96 k-points): 10 s on 16 vCPUs (AMD EPYC).", "r²SCAN single point (38 atoms, 96 k-points): 22 s on 16 vCPUs (AMD EPYC).", "Together these used 8.5 vCPU-minutes."]}}